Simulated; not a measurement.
{"material": "amorphous Si₉₁B₉ oxynitride with 24% N", "family": "silicate glasses and oxynitrides", "design": {"base": "Si", "second": "B", "second_percent": 9, "third": null, "third_percent": 0, "fourth": null, "fourth_percent": 0, "nitrogen": 24}, "nominal_atomic_percent": {"B": 3.28, "N": 15.26, "O": 48.32, "Si": 33.14}, "method": "One cell of this glass, which learned potentials quenched from the melt and DFT then relaxed. One cell's values scatter about the glass's. Springs kept the hot anions from pairing. So fast a quench leaves more disorder than a real glass has, and the composition may really crystallise or unmix. VASP then calculated the cells in r²SCAN+rVV10 at one k-point, without spin. A cell counts as relaxed if no force is over 0.15 eV/Å. A learned potential proposes how the ions follow a strain or a field, and directions in which it slides are pinned. That can leave one cell's modulus a fifth too high. The moduli are Voigt's averages, an upper bound. Neighbours are counted within 1.32 times the cation's usual distance to its three nearest anions, and their means are over the cations. The mean bond length averages each kind of bond's median. The formation energy is from the elements' crystals and molecules, whose runs had their own cutoff and k-meshes, with no correction. The electrons' responses are plain r²SCAN's. The spectrum is of independent electrons on a finer mesh, with the empty bands raised by HSE06's shift. Tauc's line is fitted where α is 30,000 to 200,000 per cm, and no gap is given where it ends well below the cells' lowest transitions. The index is at 633 nm, from ε∞ in a finite field, with that spectrum's dispersion.", "check_against_measurements": {"summary": "Against measurements on dense films and bulk glasses of oxides and oxynitrides, this method's mean error, and its root-mean-square error in a change, were: density 1% low and 5% (45 cases); Young's modulus 18% low and 21% (29 cases); index 1% high and 3% (34 cases); dielectric constant κ 3% low and 37% (76 cases); Tauc gap 13% low and 23% (31 cases, and 1 with no value). Over amorphous materials of all sorts, they were 1% high and 2% for 50 bond lengths, and 1% high and 13% for 53 coordination numbers. No formation energy or thermal conductivity was compared.", "properties": {"density": {"bar": "met", "least_change_taken_as_resolved": "12%"}, "Young's modulus": {"bar": "missed, with an error in a change of 21% (23% among films), against a bar of 11% and 64% for predicting no change", "least_change_taken_as_resolved": "26%"}, "refractive index": {"bar": "missed, with an error in a change of 4.1% among films, against a bar of 3.5% and 19% for predicting no change", "least_change_taken_as_resolved": "7%"}, "dielectric constant κ": {"bar": "missed, with an error in a change of 37% (45% among films), against a bar of 15% and 90% for predicting no change", "least_change_taken_as_resolved": "45%"}, "Tauc gap": {"bar": "missed, with an error in a change of 23%, against a bar of 9% and 39% for predicting no change", "least_change_taken_as_resolved": "26%"}, "mean bond length": {"bar": "missed, with an error in a change of 2.7% among films, against a bar of 2% and 22% for predicting no change", "least_change_taken_as_resolved": "4%"}, "mean coordination number": {"bar": "missed, with an error in a change of 13% (15% among films), against a bar of 10% and 69% for predicting no change", "least_change_taken_as_resolved": "17%"}}}, "caution": "Some of these results are doubtful; see the notes after them.", "atoms_in_the_cell": {"B": 4, "N": 16, "O": 50, "Si": 34}, "density_g_per_cm3": 2.367, "youngs_modulus_gpa": 86.874, "mean_coordination": 3.842, "mean_bond_length_angstrom": 1.631, "formation_energy_ev_per_atom": -2.34, "bulk_modulus_gpa": 57.234, "shear_modulus_gpa": 34.832, "failures": [], "structure_from_the_learned_potential": {"cubic_cell_side_angstrom": 11.254, "positions_angstrom": {"B": [[2.579, 5.122, 10.917], [6.2, 3.917, 7.796], [2.487, 1.447, 10.584], [3.972, 7.862, 4.862]], "N": [[4.209, 2.071, 7.014], [5.411, 3.055, 0.481], [6.352, 9.409, 10.174], [1.438, 0.569, 10.747], [2.992, 4.883, 1.025], [9.681, 3.024, 7.317], [2.439, 2.415, 5.072], [5.741, 0.955, 9.555], [6.806, 3.085, 6.684], [4.1, 8.732, 5.832], [8.658, 9.649, 8.356], [10.245, 0.919, 9.188], [0.408, 4.998, 4.95], [10.182, 0.287, 6.813], [5.727, 3.321, 9.008], [6.883, 7.345, 0.921]], "O": [[4.276, 8.115, 0.157], [6.99, 6.393, 3.549], [7.447, 6.843, 6.131], [1.512, 7.328, 5.792], [7.326, 4.741, 1.574], [2.231, 0.681, 2.947], [2.886, 9.805, 1.565], [0.346, 10.249, 2.232], [7.097, 2.376, 2.666], [9.07, 9.428, 2.03], [6.964, 7.417, 8.609], [5.839, 1.279, 4.806], [1.372, 5.444, 7.705], [10.128, 5.736, 6.853], [0.122, 10.031, 8.905], [4.848, 3.642, 4.828], [2.963, 5.058, 5.927], [0.338, 7.49, 8.867], [10.653, 4.927, 9.255], [2.234, 7.086, 1.996], [2.631, 4.67, 3.476], [8.174, 5.136, 8.263], [3.807, 6.995, 3.926], [1.567, 5.894, 10.433], [8.889, 4.22, 5.109], [1.129, 1.901, 7.376], [11.05, 7.935, 1.067], [2.079, 9.484, 4.021], [3.967, 10.496, 10.572], [8.351, 1.745, 4.945], [7.794, 8.736, 4.293], [9.566, 10.634, 4.273], [3.298, 4.253, 10.118], [2.419, 9.02, 7.964], [7.692, 2.532, 11.218], [7.332, 11.1, 3.209], [10.362, 10.346, 11.211], [2.766, 11.159, 6.52], [9.422, 6.641, 4.479], [4.978, 5.789, 2.145], [0.259, 7.745, 3.572], [4.773, 10.199, 8.052], [1.87, 8.835, 10.512], [0.693, 2.921, 3.088], [0.111, 9.475, 5.666], [0.254, 5.458, 2.266], [3.158, 1.67, 9.335], [2.939, 2.164, 0.419], [5.842, 5.229, 7.51], [0.376, 0.806, 4.713]], "Si": [[3.159, 9.334, 0.072], [7.461, 8.875, 9.013], [6.296, 2.406, 10.351], [1.894, 10.38, 2.674], [3.796, 3.525, 0.312], [7.127, 6.192, 7.555], [9.693, 4.635, 7.987], [5.213, 10.615, 9.569], [1.427, 1.697, 3.898], [4.603, 2.014, 8.676], [0.621, 7.061, 2.153], [1.24, 8.817, 9.018], [10.015, 5.377, 5.275], [10.76, 1.681, 7.684], [7.889, 7.163, 4.604], [1.513, 5.743, 6.13], [10.688, 10.921, 5.348], [8.416, 2.951, 6.044], [5.878, 8.224, 0.066], [10.518, 9.481, 1.307], [2.571, 1.527, 6.597], [7.176, 1.308, 3.875], [5.436, 2.464, 5.835], [0.689, 5.924, 9.082], [0.898, 4.49, 3.385], [3.276, 3.901, 4.874], [0.023, 0.079, 10.265], [8.426, 9.929, 3.423], [1.026, 8.493, 4.771], [6.558, 6.117, 2.013], [3.55, 9.763, 7.012], [9.893, 10.703, 8.26], [3.393, 5.96, 2.365], [6.907, 3.215, 1.295]]}}, "structure_relaxed_by_dft": {"cubic_cell_side_angstrom": 11.236, "positions_angstrom": {"B": [[2.577, 5.125, 10.897], [6.194, 3.921, 7.784], [2.494, 1.432, 10.578], [3.958, 7.854, 4.847]], "N": [[4.203, 2.075, 6.996], [5.414, 3.057, 0.478], [6.335, 9.382, 10.158], [1.469, 0.529, 10.746], [3.005, 4.896, 1.022], [9.672, 3.025, 7.291], [2.432, 2.41, 5.061], [5.745, 0.943, 9.543], [6.793, 3.091, 6.664], [4.118, 8.718, 5.817], [8.661, 9.622, 8.353], [10.248, 0.929, 9.177], [0.409, 4.994, 4.946], [10.159, 0.293, 6.802], [5.735, 3.301, 8.988], [6.875, 7.353, 0.941]], "O": [[4.253, 8.091, 0.153], [6.984, 6.359, 3.561], [7.418, 6.856, 6.135], [1.522, 7.316, 5.795], [7.334, 4.743, 1.563], [2.233, 0.683, 2.932], [2.892, 9.779, 1.569], [0.347, 10.222, 2.23], [7.095, 2.384, 2.663], [9.05, 9.406, 2.024], [6.977, 7.385, 8.628], [5.827, 1.273, 4.79], [1.363, 5.413, 7.704], [10.105, 5.742, 6.853], [0.123, 10.016, 8.887], [4.844, 3.638, 4.797], [2.969, 5.045, 5.928], [0.326, 7.476, 8.834], [10.609, 4.927, 9.253], [2.225, 7.086, 1.981], [2.62, 4.662, 3.471], [8.132, 5.094, 8.223], [3.771, 6.981, 3.913], [1.555, 5.886, 10.417], [8.879, 4.226, 5.092], [1.13, 1.899, 7.369], [11.014, 7.913, 1.057], [2.082, 9.473, 4.027], [3.952, 10.473, 10.548], [8.344, 1.741, 4.931], [7.741, 8.726, 4.278], [9.544, 10.596, 4.269], [3.304, 4.259, 10.091], [2.419, 8.999, 7.946], [7.694, 2.524, 11.202], [7.318, 11.088, 3.183], [10.349, 10.334, 11.191], [2.754, 11.136, 6.508], [9.408, 6.664, 4.492], [4.979, 5.77, 2.163], [0.261, 7.735, 3.568], [4.763, 10.192, 8.031], [1.85, 8.815, 10.495], [0.686, 2.914, 3.071], [0.111, 9.458, 5.673], [0.244, 5.448, 2.26], [3.17, 1.657, 9.327], [2.937, 2.177, 0.416], [5.804, 5.227, 7.488], [0.369, 0.8, 4.698]], "Si": [[3.141, 9.317, 0.069], [7.467, 8.85, 9.018], [6.298, 2.393, 10.334], [1.896, 10.362, 2.672], [3.801, 3.538, 0.309], [7.093, 6.182, 7.545], [9.667, 4.626, 7.972], [5.203, 10.59, 9.552], [1.419, 1.694, 3.886], [4.608, 2.0, 8.656], [0.614, 7.05, 2.145], [1.233, 8.798, 8.994], [9.999, 5.388, 5.271], [10.74, 1.684, 7.67], [7.865, 7.159, 4.607], [1.516, 5.729, 6.132], [10.663, 10.9, 5.342], [8.401, 2.955, 6.024], [5.855, 8.205, 0.078], [10.496, 9.462, 1.302], [2.566, 1.524, 6.586], [7.168, 1.307, 3.862], [5.429, 2.465, 5.813], [0.672, 5.911, 9.073], [0.891, 4.482, 3.379], [3.272, 3.895, 4.864], [0.035, 0.092, 10.258], [8.399, 9.909, 3.413], [1.025, 8.479, 4.774], [6.556, 6.108, 2.019], [3.544, 9.743, 6.991], [9.883, 10.693, 8.251], [3.392, 5.969, 2.372], [6.909, 3.219, 1.292]]}}, "notes_on_the_results": {"known_limit": "Over the 6 cells of amorphous Si₉₁B₉ oxynitride with 24% N, 5 of the 20 B atoms have only two neighbours. The learned potential's fast quench often leaves such atoms, so boron's coordination here, and the properties that depend on it, needn't be a real glass's."}, "run_times": ["melt and quench on the learned potential PET-MAD-S 1.6 (with VASP's single points, to correct its pressure), 6 runs (99 to 104 atoms): 3,962 to 7,757 s each on 4 vCPUs (AMD EPYC, Intel Xeon).", "r²SCAN+rVV10 relaxation in VASP, 6 runs (99 to 104 atoms): 279 to 809 s each on 16 vCPUs (AMD EPYC).", "r²SCAN response to a field in VASP, 4 runs (99 to 104 atoms): 454 to 1,887 s each on 16 vCPUs (AMD EPYC, Intel Xeon).", "r²SCAN+rVV10 force constants in VASP, 4 runs (99 to 104 atoms): 305 to 564 s each on 16 vCPUs (AMD EPYC, Intel Xeon).", "r²SCAN+rVV10 elastic constants in VASP, 6 runs (99 to 104 atoms): 670 to 1,253 s each on 16 vCPUs (AMD EPYC, Intel Xeon).", "HSE06 levels in VASP, 4 runs (99 to 104 atoms): 136 to 186 s each on 16 vCPUs (AMD EPYC).", "r²SCAN optical spectrum in VASP, 4 runs (99 to 104 atoms): 373 to 669 s each on 16 vCPUs (AMD EPYC).", "r²SCAN response to a field in VASP (again, by damped steps, as the Born charges had missed their sum rule) (104 atoms): 899 s on 16 vCPUs (Intel Xeon)."]}